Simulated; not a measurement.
{"formula": "LaYIrZn", "space_group": "F-43m", "property": "plasma frequency and Fermi velocity", "method": {"name": "r²SCAN", "program": "The DFT code and BoltzTraP2 26.3.1", "known_error": "In our tests on 28 metals, its plasma frequencies missed the measured ones by 13% in the median and were mostly too high, most of all in the magnets Fe and FeSn, at 1.7 and 2.6 times the measured."}, "notes": ["BoltzTraP2 interpolated the bands from 195 irreducible k-points. The sums over the Fermi surface are at 300 K, without spin–orbit coupling. The plasma frequency is Drude's, unscreened. All electrons are taken to have one mean free path λ, which isn't calculated. Correlations that make electrons heavier are left out."], "structure": {"cell": {"a": 7.133}, "sites": [["La", "4a", 0, 0, 0], ["Y", "4b", 0.5, 0.5, 0.5], ["Ir", "4c", 0.25, 0.25, 0.25], ["Zn", "4d", 0.75, 0.75, 0.75]], "relaxed_in": "r²SCAN", "starting_structure": "a calculated one from the Alexandria database"}, "values": {"plasma_frequency_eV": 4.7, "rms_fermi_velocity_1e5_m_per_s": 6.19, "resistivity_times_mean_free_path_1e-16_ohm_m2": 13.8}, "ground_state": {"method": "r²SCAN", "program": "dft", "energy_above_hull_meV_per_atom": 107, "magnetic_order": "none"}, "notes_on_the_results": {"notes": ["On their own k-mesh, these sums have 0.50 states per eV and atom at the Fermi level."]}, "run_times": {"this_property": ["r²SCAN single point with band energies, 5 runs (4 atoms, 8×8×8 k-mesh): from 8 s (bands at 35 k-points) to 17 s (bands at 320 k-points) on 4 vCPUs (AMD EPYC), summing to 61 s.", "BoltzTraP2, band interpolation and Boltzmann transport, 3 runs (4 atoms, 3 bands): from 5 s (35 irreducible k-points) to 5 s (195 irreducible k-points) on 4 vCPUs (AMD EPYC), summing to 15 s.", "Together these used 5.1 vCPU-minutes."]}}